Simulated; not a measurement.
{"formula": "Ca3GaAlSi2", "space_group": "Imm2", "property": "relaxed structure and formation energy", "method": {"name": "r²SCAN", "program": "dft", "known_error": "On alloys and other crystals with few anions or none in our tests, it missed measured formation enthalpies by 0.05 eV per atom and volumes by 1.5% on average. Its competing phases and elements may have used any of our builds. Put on one zero, their energies agreed within 0.13 meV per atom in nine of ten, but about one magnetic run in fifty ended in another state."}, "notes": ["A learned potential took the relaxation's first steps, and DFT finished it. No distortion of lower symmetry was looked for, except any that an order of spins or orbitals brings, so the crystal may be unstable against one.", "The hull is built from a list of measured and predicted phases of these elements, in the same method. Most of those were relaxed by a learned potential and then loosely by DFT, which in a few left the potential's cell as it was.", "The states at the Fermi level are averaged over about 0.1 eV.", "A label such as Ca1 counts that element's sites, in the structure's order.", "Our list of phases has no other structure of this formula, so none was compared."], "structure": {"cell": {"a": 4.06, "b": 4.52, "c": 18.281}, "sites": [["Ca", "2a", 0, 0, 0], ["Ca", "2a", 0, 0, 0.3707], ["Ca", "2b", 0, 0.5, 0.6812], ["Ga", "2b", 0, 0.5, 0.117], ["Al", "2b", 0, 0.5, 0.2514], ["Si", "2a", 0, 0, 0.5416], ["Si", "2a", 0, 0, 0.8274]], "relaxed_in": "r²SCAN", "before_relaxation": {"source": "a calculated one from the Open Quantum Materials Database", "space_group": "Imm2", "cell": {"a": 4.067, "b": 4.508, "c": 18.381}, "sites": [["Ca", "2a", 0, 0, 0], ["Ca", "2a", 0, 0, 0.3709], ["Ca", "2b", 0, 0.5, 0.6824], ["Ga", "2b", 0, 0.5, 0.1171], ["Al", "2b", 0, 0.5, 0.2521], ["Si", "2a", 0, 0, 0.5408], ["Si", "2a", 0, 0, 0.8283]]}}, "values": {"formation_energy_eV_per_atom": -0.557, "energy_above_hull_meV_per_atom": 0, "cohesive_energy_eV_per_atom": 3.7, "band_gap_eV": 0.0, "states_at_fermi_level_per_eV_per_atom": 0.24, "unenhanced_sommerfeld_coefficient_mJ_per_K2_per_mol_of_atoms": 0.57, "density_g_per_cm3": 2.7, "volume_Å3_per_atom": 23.96, "magnetic_order": "none", "dimensions_of_bonding": 3, "is_polar": true, "nearest_neighbours_Å": {"Ga–Si": 2.45, "Al–Si": 2.46, "Ga–Al": 2.46, "Ca–Ga": 3.11, "Ca–Si": 3.13}, "neighbours": {"Ca1": "2 Ga at 3.11 Å, 5 Si (4 at 3.13 and 1 at 3.16 Å) and 6 Ca (4 at 3.85 and 2 at 3.89 Å)", "Ca2": "5 Si (1 at 3.13 and 4 at 3.14 Å), 2 Al at 3.14 Å and 4 Ca at 3.85 Å", "Ca3": "4 Ga at 3.26 Å, 4 Al at 3.30 Å, 4 Si (2 at 3.41 and 2 at 3.50 Å) and 2 Ca at 3.89 Å", "Ga": "2 Si at 2.45 Å, 1 Al at 2.46 Å and 6 Ca (2 at 3.11 and 4 at 3.26 Å)", "Al": "1 Ga at 2.46 Å, 2 Si at 2.46 Å and 6 Ca (2 at 3.14 and 4 at 3.30 Å)", "Si1": "2 Ga at 2.45 Å (112° apart) and 7 Ca (5 at 3.13 and 2 at 3.41 Å)", "Si2": "2 Al at 2.46 Å (111° apart) and 7 Ca (4 at 3.14, 1 at 3.16 and 2 at 3.50 Å)"}, "lowest_mixture_of_other_formulas": [{"formula": "Ca3Ga2Si2", "space_group": "Immm", "share_of_atoms": 0.5, "formation_energy_eV_per_atom": -0.607, "structure_is_by_analogy": true}, {"formula": "CaSi", "space_group": "Cmcm", "share_of_atoms": 0.286, "formation_energy_eV_per_atom": -0.609, "structure_is_from": "the Materials Project"}, {"formula": "CaAl2", "space_group": "Fd-3m", "share_of_atoms": 0.214, "formation_energy_eV_per_atom": -0.363, "structure_is_from": "the Materials Project"}], "energy_above_that_mixture_meV_per_atom": -2}, "notes_on_the_results": {"notes": ["The formation energy is relative to fcc Ca, α-Ga, fcc Al and diamond Si.", "No moments survive from a start with parallel spins.", "Its electrons could fill whole bands, but these overlap the next by at least 1.63 eV."]}, "run_times": {"relaxation_and_ground_state": ["The learned potential PET-MAD, first guess at the structure, which DFT may not use (7 atoms): 13 s on 4 vCPUs (Intel Xeon).", "r²SCAN single point, 4 runs (7 atoms): from 8 s (200 k-points, light settings) to 17 s (512 k-points) on 4 vCPUs (AMD EPYC), summing to 54 s.", "r²SCAN relaxation (7 atoms, 243 k-points, 5 steps): 10 s on 16 vCPUs (AMD EPYC).", "r²SCAN single point with band energies (7 atoms, 320 k-points, bands at 239 k-points): 18 s on 16 vCPUs (AMD EPYC).", "Together these used 12 vCPU-minutes."]}}